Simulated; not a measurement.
{"formula": "MgNbCo2", "space_group": "Fm-3m", "property": "plasma frequency and Fermi velocity", "method": {"name": "r²SCAN", "program": "The DFT code and BoltzTraP2 26.3.1", "known_error": "In our tests on 28 metals, its plasma frequencies missed the measured ones by 13% in the median and were mostly too high, most of all in the magnets Fe and FeSn, at 1.7 and 2.6 times the measured."}, "notes": ["BoltzTraP2 interpolated the bands from 180 irreducible k-points. The sums over the Fermi surface are at 300 K, without spin–orbit coupling, averaged over magnetic domains. The plasma frequency is Drude's, unscreened. All electrons are taken to have one mean free path λ, which isn't calculated. Correlations that make electrons heavier are left out.", "These are the figures of the magnetic order that is given, and can change much with that order.", "The remaining notes are on the crystal's structure and ground state.", "r²SCAN puts the magnetic metals Cr, Fe and Co too low in energy beside many of their compounds, so one that has been made can seem unstable, most of all where that element is among its competing phases.", "r²SCAN can give a metal moments that are too large, or that the real one lacks, and can choose the wrong order."], "caution": "The crystal's structure or ground state is in some doubt; see the notes after the results.", "structure": {"cell": {"a": 6.064}, "sites": [["Mg", "4a", 0, 0, 0], ["Nb", "4b", 0.5, 0.5, 0.5], ["Co", "8c", 0.25, 0.25, 0.25]], "relaxed_in": "r²SCAN", "starting_structure": "a calculated one from the Alexandria database"}, "values": {"plasma_frequency_eV": 3.86, "rms_fermi_velocity_1e5_m_per_s": 4.89, "resistivity_times_mean_free_path_1e-16_ohm_m2": 16.8}, "ground_state": {"method": "r²SCAN", "program": "dft", "energy_above_hull_meV_per_atom": 12, "magnetic_order": "antiferromagnetic"}, "notes_on_the_results": {"notes": ["On their own k-mesh, these sums have 0.33 states per eV and atom at the Fermi level.", "The remaining notes are on the crystal's structure and ground state.", "In its magnetic order, a distortion strains the crystal by up to 2.2%, which is averaged out in the structure that is given."]}, "run_times": {"this_property": ["r²SCAN single point with band energies, 3 runs (8 atoms, 768 k-points, spin-polarised): from 12 s (bands at 75 k-points) to 18 s (bands at 320 k-points) on 16 vCPUs (AMD EPYC), summing to 42 s.", "BoltzTraP2, band interpolation and Boltzmann transport, 2 runs (8 atoms, 10 bands): 4 s (75 irreducible k-points) and 4 s (180 irreducible k-points) on 4 vCPUs (AMD EPYC).", "Together these used 12 vCPU-minutes."]}}